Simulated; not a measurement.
{"material": "AlN with Zn on 8.33% of the cation sites and Si on 8.33% of the cation sites, as a (0001) film at 0% biaxial strain", "wanted": "its permittivity, stiffness and piezoelectric constants", "series": ["AlN with 4 X on cation sites and 4 Si on cation sites, in a cell of 48 formula units, as a film at 0% strain: the element X changes", "AlN with 4 Zn on cation sites and 4 X on cation sites, in a cell of 48 formula units, as a film at 0% strain: the element X changes", "AlN with n Zn on cation sites and n Si on cation sites, in a cell of 48 formula units, as a film at 0% strain: the number n changes", "AlN with 4 Zn on cation sites and 4 Si on cation sites, in a cell of 48 formula units, as a film: the strain changes"], "method": "Plane-wave PAW DFT in our DFT code, at 0 K, in a neutral periodic cell of 48 formula units, Al40Zn4Si4N48, with a smooth cutoff centred at 570 eV (510 in HSE06). Structures were searched with the learned potential PET-MAD, and relaxed on the forces of r²SCAN+rVV10. The cations are in one fixed quasi-random arrangement. The film is a bulk cell with no surfaces, whose plane is held at this strain from the same composition's stress-free wurtzite phase (positive is tensile). Its height is free. Values in r²SCAN, PBEsol and LDA are each relaxed again in that functional, on its own lattice. Gaps are between the last filled and the first empty level on four k-points that include Γ, after a search for lower electronic states, and HSE06's are on the r²SCAN+rVV10 structures. Optical permittivities and Born charges are by perturbation theory, on k-points that our DFT code refines. The ions' harmonic response, the stiffness and the Berry phases are by finite differences on the k-point (¼, ¼, ¼).", "definitions": "Permittivities are relative and at fixed strain, stiffnesses are at fixed field, and piezoelectric constants are the proper ones. All are those of one domain, with no part from moving walls, hopping defects or a change of phase. Axis 3 is c, from a cation to the anion that it bonds along c, and the tensors are averaged about it. d33f = e33/C33 and e31f = e31 − e33·C13/C33 are a clamped film's, kt² = e33²/(e33² + ε₀·ε33·C33), and the sound speed is the longitudinal one at open circuit. Stiffnesses are the slopes of the stress in the strained state, and C13 is that of σ3. The effective polar frequency is that at which one vibration with all the Born charges' strength would give the ions' part of the permittivity. The shifts are means along axis 3, for a field or a strain along it, and linearity is tested only there. Coordinations are Hoppe's effective ones.", "known_errors": ["Mean errors of r²SCAN+rVV10 against measurements at room temperature, with marks that were set beforehand: undoped wurtzites' stiffness, 5% on 15 values (mark 10%); undoped wurtzites' piezoelectric constants, 17% on 6 values (mark 20%); undoped wurtzites' static permittivity, 8% on 5 values (mark 15%); AlScN's stiffness, 5% on 14 values (mark 10%) and 8% on 6 changes with doping (mark 50%); AlScN's piezoelectric constants e, 10% on 11 values (mark 20%) and 22% on 2 changes with doping (mark 50%); AlScN's piezoelectric constants d, 13% on 7 values (mark 30%); d33 in wurtzite alloys other than AlScN, 57% on 4 values (mark 30%), which misses; their gain in d33, 37% on 6 changes with doping (mark 50%); AlN alloys' coupling, 36% on 7 values (mark 30%) and 65% on 2 changes with doping (mark 50%), which misses; AlN alloys' sound speed, 6% on 5 values (mark 7%) and 20% on 3 changes with doping (mark 50%); AlN alloys' static permittivity, 19% on 8 values (mark 20%); wurtzites' optical permittivity, 12% on 11 values (mark 10%) and 37% on 5 changes with doping (mark 50%), which misses.", "For AlN and its alloys alone, the sizes were off by these amounts: static permittivity −35 to +15% (9 values); constants e −13 to +24% (14 values); constants d −22 to +28% (9 values); coupling −4 to +94% (7 values); stiffness −16 to +14% (19 values); optical permittivity −6 to −3% (3 values).", "Most alloys' measured values are films' or resonators', and laboratories differ by up to about half, so that error may not all be the method's. Strained films, GaN's piezoelectric constants and hosts other than AlN, GaN and ZnO weren't checked against measurements.", "Against denser k-meshes, in three alloys, the semilocal permittivities, stiffnesses and e33 moved by 0.2% at most, and the shears' e by under 2%.", "In 8 polar cells VASP, along our DFT code's patterns of shifts, differed on average by 12.6% in the ions' part of ε33, 1.2% in e33 and 0.3% in C33.", "In 12 nitride alloys, the standard deviation between two or three quasi-random arrangements was 0 to 8% in e33, 1 to 12% in d33f and 0 to 5% in ε33."], "phases": {"wurtzite": {"static_permittivity_33": {"r²SCAN+rVV10": 9.54, "r²SCAN": 9.57, "PBEsol": 10.23, "LDA": 9.94}, "static_permittivity_11": {"r²SCAN+rVV10": 8.13, "r²SCAN": 8.16, "PBEsol": 8.66, "LDA": 8.44}, "optical_permittivity_33": {"r²SCAN+rVV10": 4.54, "r²SCAN": 4.52, "PBEsol": 4.96, "LDA": 4.85}, "optical_permittivity_11": {"r²SCAN+rVV10": 4.33, "r²SCAN": 4.31, "PBEsol": 4.7, "LDA": 4.6}, "e33_C_per_m2": {"r²SCAN+rVV10": 1.4, "r²SCAN": 1.34, "PBEsol": 1.48, "LDA": 1.54}, "e31_C_per_m2": {"r²SCAN+rVV10": -0.57, "r²SCAN": -0.55, "PBEsol": -0.61, "LDA": -0.64}, "e15_C_per_m2": {"r²SCAN+rVV10": -0.31, "r²SCAN": -0.3, "PBEsol": -0.34, "LDA": -0.36}, "d33f_pm_per_V": {"r²SCAN+rVV10": 3.67, "r²SCAN": 3.54, "PBEsol": 4.2, "LDA": 4.18}, "e31f_C_per_m2": {"r²SCAN+rVV10": -0.97, "r²SCAN": -0.92, "PBEsol": -1.06, "LDA": -1.11}, "thickness_coupling_kt2_percent": {"r²SCAN+rVV10": 5.7, "r²SCAN": 5.3, "PBEsol": 6.4, "LDA": 6.8}, "C33_GPa": {"r²SCAN+rVV10": 381, "r²SCAN": 379, "PBEsol": 352, "LDA": 369}, "C11_GPa": {"r²SCAN+rVV10": 396, "r²SCAN": 395, "PBEsol": 368, "LDA": 387}, "C12_GPa": {"r²SCAN+rVV10": 139, "r²SCAN": 136, "PBEsol": 135, "LDA": 143}, "C13_GPa": {"r²SCAN+rVV10": 108, "r²SCAN": 105, "PBEsol": 107, "LDA": 113}, "C44_GPa": {"r²SCAN+rVV10": 116, "r²SCAN": 117, "PBEsol": 105, "LDA": 110}, "sound_speed_along_c_km_per_s": {"r²SCAN+rVV10": 10.68, "r²SCAN": 10.66, "PBEsol": 10.34, "LDA": 10.49}, "gap_eV": {"r²SCAN+rVV10": 3.85, "r²SCAN": 3.86, "PBEsol": 3.2, "LDA": 3.44, "HSE06": 4.69}, "lattice_constants_A": {"r²SCAN+rVV10": [3.101, 4.988], "r²SCAN": [3.105, 4.995], "PBEsol": [3.109, 4.997], "LDA": [3.084, 4.957]}, "what_explains_them_in_r²SCAN+rVV10": {"c_over_a": 1.609, "mean_u": 0.3806, "least_and_most_buckling_of_a_column_A": [0.51, 0.67], "volume_per_cation_site_A3": 20.77, "density_g_per_cm3": 3.541, "by_element": {"Al": {"coordination": 3.9, "bond_A": 1.884, "bader_charge_e": 2.5, "born_charge_11_33_e": [2.56, 2.7], "shift_against_N_pm_per_MV_per_cm": 0.22, "shift_against_N_pm_per_percent_of_strain": 0.91}, "Zn": {"coordination": 4.0, "bond_A": 2.011, "bader_charge_e": 1.1, "born_charge_11_33_e": [1.74, 1.89], "shift_against_N_pm_per_MV_per_cm": 0.21, "shift_against_N_pm_per_percent_of_strain": 0.86}, "Si": {"coordination": 3.9, "bond_A": 1.779, "bader_charge_e": 3.14, "born_charge_11_33_e": [3.08, 3.33], "shift_against_N_pm_per_MV_per_cm": 0.17, "shift_against_N_pm_per_percent_of_strain": 0.8}, "N": {"coordination": 3.9, "bond_A": 1.878, "bader_charge_e": -2.44, "born_charge_11_33_e": [-2.53, -2.69]}}, "mean_stress_in_the_plane_GPa": 0.0, "effective_polar_frequency_11_33_per_cm": [658, 608], "ions'_part_of_the_permittivity_33": {"linear": 5.0, "between fields of ±1 MV/cm": 4.99}, "with_the_ions_clamped": {"e33_C_per_m2": -0.48, "C33_GPa": 483}, "ions'_part_of_e33_C_per_m2": {"linear": 1.88, "between strains of ±0.5%": 1.88}}}}, "changes": {"from": "AlN with Zn on 8.33% of the cation sites and Si on 8.33% of the cation sites, stress-free", "the wurtzite phase's static permittivity along c": {"r²SCAN+rVV10": 0.0, "r²SCAN": 0.0, "PBEsol": 0.0, "LDA": 0.0, "methods_agree_on_the_sign": "too close to tell"}, "the wurtzite phase's e33, in C/m²": {"r²SCAN+rVV10": 0.0, "r²SCAN": 0.0, "PBEsol": 0.0, "LDA": 0.0, "methods_agree_on_the_sign": "too close to tell"}, "the wurtzite phase's d33 with its plane clamped, in pm/V": {"r²SCAN+rVV10": 0.0, "r²SCAN": 0.0, "PBEsol": 0.0, "LDA": 0.02, "methods_agree_on_the_sign": "too close to tell"}, "the wurtzite phase's thickness coupling kt², in %": {"r²SCAN+rVV10": 0.0, "r²SCAN": 0.0, "PBEsol": 0.0, "LDA": 0.0, "methods_agree_on_the_sign": "too close to tell"}, "the wurtzite phase's C33, in GPa": {"r²SCAN+rVV10": 0, "r²SCAN": 0, "PBEsol": 0, "LDA": -1, "methods_agree_on_the_sign": "too close to tell"}}, "r²SCAN+rVV10_structure_of_the_wurtzite_phase": {"cell_A": [[9.302, 0.0, 0.0], [0.0, 10.741, 0.0], [0.0, 0.0, 9.976]], "fractional_positions": {"Al": "0.9987 0.9991 0.9986; 0.1676 0.2494 0.9976; 0.0012 0.1669 0.2496; 0.1655 0.4143 0.2503; 0.0020 0.9995 0.5011; 0.1692 0.2482 0.5021; 0.9995 0.1671 0.7501; 0.1683 0.4165 0.7469; 0.0002 0.4990 0.9962; 0.1693 0.7497 0.9973; 0.9986 0.6652 0.2521; 0.1683 0.9183 0.2510; 0.0010 0.5017 0.5027; 0.1624 0.7519 0.5024; 0.0002 0.6676 0.7507; 0.1658 0.9169 0.7519; 0.3349 0.9984 0.9960; 0.5009 0.2508 0.9990; 0.3338 0.1658 0.2495; 0.4981 0.4161 0.2475; 0.4965 0.2485 0.5027; 0.3348 0.1648 0.7511; 0.3328 0.5015 0.9988; 0.4991 0.7471 0.9949; 0.5014 0.9201 0.2519; 0.5018 0.7519 0.5004; 0.5004 0.9158 0.7515; 0.8319 0.2520 0.9964; 0.6639 0.1675 0.2518; 0.6644 0.9999 0.5005; 0.8331 0.2475 0.5006; 0.6652 0.1670 0.7500; 0.8329 0.4171 0.7490; 0.6675 0.5003 0.9954; 0.8321 0.7507 0.9961; 0.8309 0.9199 0.2538; 0.6652 0.5004 0.5005; 0.8351 0.7524 0.5021; 0.6675 0.6671 0.7482; 0.8339 0.9174 0.7499", "Zn": "0.3327 0.0001 0.5049; 0.5003 0.4168 0.7516; 0.3343 0.6684 0.7495; 0.6674 0.0008 0.9993", "Si": "0.3332 0.6624 0.2509; 0.3319 0.4977 0.4995; 0.8354 0.4169 0.2521; 0.6689 0.6655 0.2537", "N": "0.9984 0.9994 0.1901; 0.1661 0.2516 0.1885; 0.0006 0.1688 0.4386; 0.1727 0.4221 0.4397; 0.0000 0.0026 0.6903; 0.1660 0.2498 0.6912; 0.9990 0.1679 0.9421; 0.1677 0.4175 0.9400; 0.9909 0.4951 0.1936; 0.1768 0.7420 0.1954; 0.9980 0.6644 0.4385; 0.1572 0.9105 0.4346; 0.0001 0.4994 0.6902; 0.1559 0.7548 0.6870; 0.0006 0.6653 0.9453; 0.1650 0.9156 0.9447; 0.3343 0.9983 0.1886; 0.5003 0.2523 0.1912; 0.3323 0.1771 0.4342; 0.4914 0.4239 0.4390; 0.3323 0.9986 0.7051; 0.4991 0.2415 0.6870; 0.3338 0.1677 0.9430; 0.4993 0.4198 0.9578; 0.3303 0.5075 0.1952; 0.5016 0.7346 0.1979; 0.3331 0.6568 0.4315; 0.5076 0.9101 0.4355; 0.3242 0.4965 0.6692; 0.5112 0.7529 0.6834; 0.3327 0.6648 0.9518; 0.4930 0.9085 0.9406; 0.6675 0.0021 0.2020; 0.8321 0.2628 0.1932; 0.6660 0.1702 0.4404; 0.8340 0.4168 0.4291; 0.6681 0.0005 0.6904; 0.8343 0.2520 0.6884; 0.6673 0.1782 0.9373; 0.8342 0.4189 0.9400; 0.6776 0.5046 0.1983; 0.8225 0.7450 0.1938; 0.6686 0.6649 0.4286; 0.8341 0.9169 0.4423; 0.6777 0.5051 0.6834; 0.8340 0.7495 0.6897; 0.6673 0.6653 0.9407; 0.8433 0.9107 0.9369"}}, "run_times": ["one phase's search with PET-MAD, and its r²SCAN+rVV10 relaxations in our DFT code (96 atoms): 165 s on 4 vCPUs (AMD EPYC).", "one phase's search with PET-MAD, and its r²SCAN+rVV10 relaxations in our DFT code (96 atoms): 112 s on 8 vCPUs (AMD EPYC).", "one phase's r²SCAN+rVV10 relaxations in our DFT code as a clamped film, with starts and steps from PET-MAD (96 atoms): 95 s on 8 vCPUs (AMD EPYC).", "r²SCAN+rVV10 relaxations and responses to fields and strains, for 1 phase, in our DFT code (96 atoms): 638 s on 16 vCPUs (AMD EPYC).", "the phases relaxed again in r²SCAN, in our DFT code, with steps from PET-MAD (96 atoms): 62 s on 8 vCPUs (AMD EPYC).", "r²SCAN relaxations and responses to fields and strains, for 1 phase, in our DFT code (96 atoms): 555 s on 16 vCPUs (Intel Xeon 6975P-C).", "the phases relaxed again in PBEsol, in our DFT code, with steps from PET-MAD (96 atoms): 37 s on 8 vCPUs (AMD EPYC).", "PBEsol relaxations and responses to fields and strains, for 1 phase, in our DFT code (96 atoms): 378 s on 16 vCPUs (Intel Xeon 6975P-C).", "the phases relaxed again in LDA, in our DFT code, with steps from PET-MAD (96 atoms): 131 s on 8 vCPUs (Intel Xeon).", "LDA relaxations and responses to fields and strains, for 1 phase, in our DFT code (96 atoms): 490 s on 16 vCPUs (Intel Xeon).", "HSE06 single points in our DFT code, with a search for lower electronic states (96 atoms): 10 s on one H100."]}